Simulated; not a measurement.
{"formula": "YFeNi", "space_group": "Imma", "property": "Bader charges", "method": {"name": "r²SCAN, with Bader's analysis of the density", "program": "our DFT code", "known_error": "In our tests on over 100 crystals, our DFT code's and VASP's mean charges of an element differed by 0.01 e in the median, and by about 0.3 e at most, in perchlorates, where our DFT code's match a calculation with all the electrons."}, "notes": ["A Bader charge is not an oxidation state: in a salt it's usually smaller, and in an alloy it also counts how the atoms share the space.", "Our own script averages the atoms' charges, and gives any maximum of the density on a bond between two like atoms of a non-metal or metalloid to those atoms.", "Electrons between the atoms, as in an electride, count as an atom's unless the density has a maximum there.", "The remaining notes are on the crystal's structure and ground state.", "r²SCAN puts the magnetic metals Cr, Fe and Co too low in energy beside many of their compounds, so one that has been made can seem unstable, most of all where that element is among its competing phases.", "r²SCAN can give a metal moments that are too large, or that the real one lacks, and can choose the wrong order."], "values": {"mean_charges_e": {"Y": 1.46, "Fe": -0.47, "Ni": -0.99}, "mean_basin_volumes_Å3": {"Y": 14.9, "Fe": 16.1, "Ni": 17.2}}, "structure": {"cell": {"a": 4.973, "b": 5.295, "c": 7.33}, "sites": [["Y", "4e", 0, 0.25, 0.6219], ["Fe", "4c", 0.25, 0.25, 0.25], ["Ni", "4a", 0, 0, 0]], "relaxed_in": "r²SCAN", "starting_structure": "a calculated one from the Alexandria database"}, "ground_state": {"method": "r²SCAN", "program": "our DFT code", "energy_above_hull_meV_per_atom": 99, "magnetic_order": "ferromagnetic"}, "run_times": {"this_property": ["Our DFT code, r²SCAN single point with Bader charges (6 atoms, 1,024 k-points, spin-polarised): 46 s on 16 vCPUs (Intel Xeon)."]}}